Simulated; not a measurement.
{"formula": "La6YMg5", "space_group": "Cmmm", "property": "electric field gradients and quadrupole couplings", "method": {"name": "r²SCAN", "program": "dft", "known_error": "In our tests on 74 crystals, 83 quadrupole couplings of various elements lay typically 10% from the measured ones, and within 25% four times in five, though small ones can be far off."}, "notes": ["The gradients are for atoms at rest. Vzz is the tensor's principal value of largest size. A coupling is the size of eQVzz/h, for the isotope's tabulated quadrupole moment Q (Stone, IAEA, INDC(NDS)-0833, 2021). A site's number counts its element's sites in the structure's order."], "caution": "Some of these results are doubtful; see the notes after them.", "structure": {"cell": {"a": 5.662, "b": 17.125, "c": 7.971}, "sites": [["La", "4k", 0, 0, 0.2656], ["La", "8n", 0, 0.3291, 0.2541], ["Y", "2b", 0.5, 0, 0], ["Mg", "2c", 0.5, 0, 0.5], ["Mg", "4i", 0, 0.1583, 0], ["Mg", "4j", 0, 0.1667, 0.5]], "relaxed_in": "r²SCAN", "starting_structure": "a calculated one from the Alexandria database"}, "values": {"sites": {"La1": {"Vzz_1e21_V_per_m2": -5.85, "asymmetry": 0.43, "Vzz_axis": "along b", "isotope": "139La", "quadrupole_coupling_size_MHz": 29.1, "highest_NQR_line_MHz": 6.12}, "La2": {"Vzz_1e21_V_per_m2": 4.29, "asymmetry": 0.51, "Vzz_axis": "along its bonds to Mg and Y", "isotope": "139La", "quadrupole_coupling_size_MHz": 21.4, "highest_NQR_line_MHz": 4.45}, "Y": {"Vzz_1e21_V_per_m2": -1.64, "asymmetry": 0.32}, "Mg1": {"Vzz_1e21_V_per_m2": -0.35, "asymmetry": 0.39, "isotope": "25Mg", "quadrupole_coupling_size_MHz": 1.69, "highest_NQR_line_MHz": 0.493}, "Mg2": {"Vzz_1e21_V_per_m2": 0.4, "asymmetry": 0.49, "isotope": "25Mg", "quadrupole_coupling_size_MHz": 1.91, "highest_NQR_line_MHz": 0.549}, "Mg3": {"Vzz_1e21_V_per_m2": 0.07, "asymmetry": 0.42, "isotope": "25Mg", "quadrupole_coupling_size_MHz": 0.357, "highest_NQR_line_MHz": 0.104}}}, "ground_state": {"method": "r²SCAN", "program": "dft", "energy_above_hull_meV_per_atom": 35, "magnetic_order": "none"}, "notes_on_the_results": {"notes": ["At Y, Mg1, Mg2 and Mg3, a coarser mesh of k-points may change the gradient by up to a quarter, or by 0.04 × 10²¹ V/m² where it is small."]}, "run_times": {"this_property": ["r²SCAN single point with electric field gradients (12 atoms, 480 k-points): 17 s on 16 vCPUs (AMD EPYC).", "r²SCAN single point with electric field gradients (12 atoms, 216 k-points): 32 s on 4 vCPUs (AMD EPYC).", "Together these used 6.7 vCPU-minutes."]}}